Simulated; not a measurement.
{"formula": "AgMn(IO3)4", "space_group": "P-1", "property": "magnetocrystalline anisotropy and orbital moments", "method": {"name": "r²SCAN with spin–orbit coupling, in the projected form, by second variation", "program": "dft", "known_error": "Our tests hardly cover such a crystal, and so don't give its error. r²SCAN has no unique form for spins that can tilt. On 60 random magnets with small cells, in the DFT code but with older PAW data and coarser k-meshes, the spin–orbit part in its multicollinear form, which we trust less, differed from the projected form's by a median of 21%, and had the other sign for 6. In the projected form, second variation came within 10% of self-consistent runs for 56 of the 58 of those that had both."}, "notes": ["None of the insulators with first-row d³ or high-spin d⁵ ions that we set against measurement had a measured anisotropy over 0.3 meV per magnetic atom. Where the calculated one was larger, PBE and r²SCAN have differed by as much as a factor of two or three.", "The anisotropy is for 0 K, and includes the dipolar energy. We haven't tested the orbital moments against measurements.", "An element's sites are numbered as they come in the structure.", "The remaining notes are on the crystal's structure and ground state.", "Without a U, the gap in r²SCAN+rVV10 of a compound with moments on an open d shell can be several times too narrow.", "r²SCAN+rVV10 can choose the wrong magnetic order, or give one to a crystal that really has none."], "caution": "Some of these results are doubtful; see the notes after them.", "structure": {"cell": {"a": 6.995, "b": 7.587, "c": 10.173, "alpha": 89.86, "beta": 103.11, "gamma": 100.49}, "sites": [["Ag", "2i", 0.1072, 0.1463, 0.4189], ["Mn", "2i", 0.4184, 0.0062, 0.7237], ["I", "2i", 0.1541, 0.3146, 0.7522], ["I", "2i", 0.2403, 0.7692, 0.0156], ["I", "2i", 0.2922, 0.2755, 0.1412], ["I", "2i", 0.3515, 0.6599, 0.4917], ["O", "2i", 0.0628, 0.2851, 0.194], ["O", "2i", 0.1032, 0.7192, 0.238], ["O", "2i", 0.1151, 0.3892, 0.5795], ["O", "2i", 0.1594, 0.0792, 0.7013], ["O", "2i", 0.1832, 0.1527, 0.981], ["O", "2i", 0.2185, 0.5301, 0.9922], ["O", "2i", 0.2666, 0.8118, 0.6002], ["O", "2i", 0.3343, 0.0753, 0.2461], ["O", "2i", 0.3793, 0.831, 0.8865], ["O", "2i", 0.4573, 0.1737, 0.5562], ["O", "2i", 0.4667, 0.7875, 0.1579], ["O", "2i", 0.4743, 0.4312, 0.3734]], "relaxed_in": "r²SCAN+rVV10", "starting_structure": "a measured one from the Crystallography Open Database"}, "values": {"anisotropy_constant_MJ_per_m3": 0.52, "anisotropy_energy_meV_per_magnetic_atom": 0.84, "easy_axis": "[0.55 1 −0.90]", "hard_axis": "[1 −0.01 0.31]", "direction_is_clear_of_the_known_error": null, "orbital_moments_μB": {"spins along [0.55 1 −0.90]": {"Mn": -0.023}, "spins along [0.04 1 0.52]": {"Mn": -0.003}}}, "ground_state": {"method": "r²SCAN+rVV10", "program": "dft", "energy_above_hull_meV_per_atom": 6, "magnetic_order": "antiferromagnetic"}, "notes_on_the_results": {"notes": ["In the calculated order, spins are parallel out to 4.94 Å, and opposed in all of the Mn–Mn pairs at 5.48 Å and in all at 6.53 Å. The real crystal's pattern can be another.", "These values may be far off, even in sign, since it is an insulator whose Mn has 4 of one spin's d orbitals, and none of the other's, over 80% full.", "Spin–orbit coupling is added to the collinear state by second variation. In r²SCAN the spin moments within atomic spheres are Mn ±3.26, O10 ±0.04 μB. Without spin–orbit coupling, and on a rough k-mesh, the gap is about 1.5 eV.", "The easiest direction comes out as [0.55 1 −0.90]. Spins along [0.04 1 0.52] cost 0.84 meV per magnetic atom more, and along [1 −0.01 0.31], the hardest, 0.88. The barrier between the first two is K = 0.52 MJ/m³.", "In meV per magnetic atom, the energy along [0.04 1 0.52] less that along [0.55 1 −0.90] is made of +0.83 from spin–orbit coupling in second variation and +0.01 from the dipolar fields between the atoms (without a sample's shape). Half the change in each element's spin–orbit energy is Ag +0.01, Mn +0.78, I +0.07, O −0.02. That splits what two elements cause together equally between them, and would add up to the first part if second order were exact.", "Orbital moments are means over a site's atoms, projected on orthogonalised (Löwdin) atomic orbitals, in second variation, and positive where parallel to the atom's spin.", "The dipolar part is summed over the spin density of the run without spin–orbit coupling. It leaves out each atom's field on itself, taking an atom to be all the points that lie nearest to it. With touching spheres as the atoms, it would be +0.02 meV per magnetic atom, in place of +0.01.", "In its projected form, r²SCAN sees the spin density only along the direction that is being tested, so a tilt of the spins away from that direction has no exchange field.", "The finest k-mesh has 96 points, with a smearing of 0.05 eV. The directions are compared by their free energies at that smearing. The PAW data and the cutoff, of 594 eV, are the defaults of the DFT code."]}, "run_times": {"this_property": ["r²SCAN single point (72 atoms, 12 k-points, spin-polarised): 54 s on 16 vCPUs (Intel Xeon).", "NumPy and SciPy, dipolar sum over the spin density: 65 s on 16 vCPUs (Intel Xeon).", "r²SCAN single point with force-theorem magnetic anisotropy, continued from the converged state, 2 runs (72 atoms, 12 k-points, spin-polarised): 2.6 min and 11 min (96-point k-mesh for the non-self-consistent bands) on 16 vCPUs (Intel Xeon).", "Together these used 4.1 vCPU-hours."]}}